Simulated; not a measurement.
{"material": "amorphous SiO₂/largely crystalline HfO₂ with an oxide layer of 50% Dy and 50% Pa", "family": "dipole layers between amorphous silica and largely crystalline hafnia", "design": {"dopant": "Dy", "codopant": "Pa", "share": 50}, "added_cations_1e14_per_cm2": {"Dy": 3.63, "Pa": 3.63}, "method": "Learned potentials made this structure. NEP89 quenched the two films, and PET-MAD relaxed them, and then, with every mass set to 25 u, melted the middle of the stack at 5000 K, held it at 3200 K for 4.5 ps, cooled it to 1400 K in 9 ps and then to 100 K, and relaxed it. r²SCAN in our DFT code at 500 eV (PAW, Γ point, dipole correction) then relaxed it for up to 12 steps, towards 0.12 eV/Å. Atoms tagged 0 stayed where the potentials put them, and those tagged 2 moved as one body. The undoped stacks' and crystalline oxides' values were calculated beforehand in our DFT code, with the same PAW files. A threshold shift is the vacuum step of a blank, which is the same stack with a layer of HfO₂, less this stack's. The learned potential is poor for open 4f shells, so it melted Y in place of Dy, and only the DFT relaxation tells the two apart. There Dy is trivalent, with its 4f electrons held in the core, so their levels are left out of the gap.", "check_against_measurements": "This method missed its check: for six elements, differences between mean shifts were 0.32 V off, where 0.25 was allowed and predicting no change gives 0.44. That supports a large change's direction, and not its size. The other quantities are unchecked. Measured with Dy alone, in other stacks: about −0.25 V from a 1 nm cap, of which an unknown share reached the interface (Van Elshocht et al., Journal of Vacuum Science and Technology B 27, 209, 2009). No measured shift was compared for Pa.", "limits": "There is no silicon channel, gate metal or fixed charge, and the layer was put at the interface by hand. The potentials have no explicit long-range electrostatics. PET-MAD's energies favour large dipoles more than r²SCAN's do, so it probably exaggerates differences between layers. The slab's free faces can set its gap. The melt's height is fixed by an assumed volume for each oxide, which the added thickness mostly repeats.", "note": "This is one small glass. Its step scatters from glass to glass by 0.6 to 1.2 V, depending on the layer, so only the mean of many is a prediction. A state's shares are as our DFT code divides it among the atoms, and another division would give other shares.", "caution": "Some of these results are doubtful; see the notes after them.", "zero_of_the_shifts": "The blank only adds HfO₂ to HfO₂, which should shift nothing, yet its vacuum step lies 0.26 ± 0.05 V from that of the stack with no layer, for an unknown cause. So the zero of these shifts is unsure by about that much, and those from the blank were mostly more negative than the measured ones. This layer's mean shift is negative from the blank and positive from the stack with no layer, so the calculation doesn't show which way it moves a threshold.", "threshold_shift_of_all_cells_V": {"mean": -0.192, "standard_error": 0.068, "cells": 128, "mean_from_the_stack_with_no_layer": 0.073}, "r2SCAN": {"vacuum_step_hafnia_less_silica_eV": -1.703, "slab_gap_eV": 2.479, "highest_filled_state_shares": {"O": 0.95, "Si": 0.03, "Hf": 0.0, "Dy": 0.02, "Pa": 0.0}, "lowest_empty_state_shares": {"O": 0.09, "Si": 0.0, "Hf": 0.01, "Dy": 0.0, "Pa": 0.9}, "threshold_shift_V": 0.114, "largest_force_left_eV_per_angstrom": 0.086, "dopants": {"Dy": {"effective_coordination_number": 5.54, "oxygen_bond_angstrom": 2.284, "share_of_its_oxygens_on_Si": 0.5, "share_of_its_oxygens_on_Hf": 0.35}, "Pa": {"effective_coordination_number": 5.0, "oxygen_bond_angstrom": 2.167, "share_of_its_oxygens_on_Si": 0.19, "share_of_its_oxygens_on_Hf": 0.67}}, "Si_O_Si_bridges": 41, "oxygens_on_one_Si": 14, "O_O_bonds": 0}, "structure_from_the_learned_potentials": {"cell_angstrom": [10.5, 10.5, 29.0], "elements": "O Si O O Si O O O O O O O Si Si O O Si Si O O Si O O O O O O Si Si O Si Si O Si Si Si O Si O O O Si Si O O O O O Si Si O O Si Si O O O O O O Si O O O O Si O O O O Si O O O O Hf O O Hf O O O O O O O Hf O O O O O O Hf O O O O Hf O O O Hf Hf O O Hf Hf O O O O O O O O Hf O Hf O Hf Hf O Hf O Hf O Hf O Hf Hf O Hf O O Hf O Hf Hf O O Hf O Hf O O O Dy O O O O O O Dy Pa Pa Pa Dy O O O Dy O Pa O O O", "tags": "111010100010011100000100100111111011000101011111000100100001010010110010122222112211112221212122112212111122211111121222122221212111212122211211111111111111111111111111", "positions_angstrom": [[2.19, 5.193, 9.869], [8.885, 8.842, 16.228], [8.792, 2.72, 11.251], [10.174, 3.996, 5.06], [4.662, 4.943, 11.6], [6.128, 1.006, 5.538], [5.668, 1.504, 9.992], [4.032, 7.667, 8.161], [0.287, 7.834, 7.376], [8.171, 8.088, 7.726], [4.108, 3.737, 12.478], [9.475, 1.37, 5.451], [5.433, 10.312, 6.432], [3.265, 4.087, 9.358], [9.635, 8.704, 9.76], [7.542, 8.915, 11.764], [9.619, 8.668, 8.126], [2.504, 10.096, 6.694], [2.319, 4.42, 5.439], [2.261, 8.677, 5.892], [0.765, 8.012, 5.832], [6.874, 7.032, 9.753], [1.303, 0.606, 6.321], [10.314, 9.224, 5.221], [5.924, 1.748, 12.868], [5.412, 8.695, 6.115], [7.575, 3.194, 5.362], [10.237, 6.475, 12.57], [1.964, 0.586, 13.759], [2.693, 2.63, 9.99], [2.29, 6.472, 10.848], [9.205, 1.335, 10.473], [10.228, 4.167, 9.629], [4.936, 7.294, 6.857], [1.47, 2.14, 10.986], [9.871, 3.933, 11.177], [6.409, 2.52, 7.664], [6.594, 1.3, 8.726], [6.242, 6.45, 7.304], [0.301, 1.461, 10.07], [8.523, 5.543, 8.284], [9.059, 8.998, 11.259], [10.264, 0.127, 6.105], [8.147, 1.107, 9.283], [0.768, 3.35, 11.814], [3.793, 6.403, 11.504], [0.684, 1.352, 14.333], [1.845, 9.471, 13.989], [9.132, 2.937, 5.769], [0.816, 5.0, 5.692], [6.099, 10.469, 7.915], [2.14, 7.835, 10.004], [6.217, 2.586, 6.039], [9.75, 4.507, 8.158], [5.028, 9.743, 18.075], [9.269, 3.171, 7.373], [0.504, 5.069, 7.29], [4.152, 6.164, 5.981], [0.719, 6.55, 5.128], [4.284, 9.281, 10.309], [3.755, 4.588, 6.211], [2.129, 1.05, 12.079], [2.544, 9.824, 8.286], [3.454, 4.271, 7.775], [8.083, 9.311, 17.571], [7.463, 6.754, 8.297], [3.354, 1.064, 14.441], [4.687, 4.442, 10.037], [3.888, 0.28, 6.291], [4.923, 3.544, 5.713], [3.284, 8.691, 9.193], [9.679, 10.195, 7.568], [8.161, 5.143, 17.885], [2.768, 2.544, 21.92], [0.042, 2.535, 22.115], [4.172, 7.785, 22.41], [2.8, 0.787, 23.871], [8.052, 0.787, 23.871], [7.025, 3.26, 17.046], [8.221, 1.783, 14.084], [0.036, 6.032, 22.119], [8.046, 4.286, 23.886], [2.853, 5.897, 18.856], [7.856, 1.519, 16.714], [9.368, 5.304, 11.835], [5.233, 5.96, 17.694], [9.419, 4.282, 22.41], [2.796, 4.284, 23.88], [0.362, 0.78, 23.93], [3.751, 7.699, 16.156], [2.76, 6.03, 21.923], [3.183, 2.363, 17.465], [8.009, 6.03, 21.925], [3.021, 2.421, 19.533], [8.019, 2.546, 21.924], [0.043, 9.53, 22.111], [9.923, 0.313, 19.837], [1.362, 8.228, 19.111], [1.51, 2.535, 23.502], [8.049, 7.783, 23.875], [9.564, 7.373, 20.231], [5.608, 7.79, 23.94], [0.945, 6.51, 19.75], [8.493, 0.586, 18.515], [4.178, 4.049, 20.303], [6.551, 4.716, 20.07], [4.172, 4.286, 22.41], [6.761, 2.538, 23.507], [5.289, 9.534, 22.118], [5.612, 2.497, 15.734], [7.964, 7.504, 15.858], [8.201, 2.664, 18.919], [4.319, 7.854, 20.338], [5.999, 5.534, 12.284], [2.292, 9.997, 16.877], [0.358, 7.783, 23.935], [9.612, 1.512, 15.506], [5.612, 0.786, 23.932], [9.424, 7.781, 22.407], [5.605, 4.286, 23.939], [1.883, 8.431, 15.702], [4.178, 0.788, 22.406], [2.797, 7.783, 23.877], [6.756, 6.035, 23.51], [5.293, 2.539, 22.117], [6.345, 2.558, 20.148], [5.286, 6.038, 22.124], [0.994, 10.115, 18.625], [2.767, 9.533, 21.922], [4.808, 5.97, 19.657], [5.586, 9.498, 19.908], [6.61, 7.586, 19.374], [1.509, 9.53, 23.502], [10.406, 8.338, 16.457], [8.019, 9.533, 21.923], [8.028, 6.122, 19.763], [0.355, 4.282, 23.936], [9.429, 0.782, 22.405], [6.759, 9.535, 23.504], [10.257, 0.691, 17.297], [1.558, 6.352, 15.835], [1.505, 6.03, 23.506], [5.377, 9.691, 12.779], [10.031, 3.713, 18.632], [1.267, 6.344, 12.075], [9.844, 7.999, 12.256], [2.254, 0.638, 19.564], [5.85, 8.09, 16.871], [5.608, 2.673, 18.341], [9.459, 4.617, 20.306], [10.01, 6.146, 14.132], [1.268, 3.292, 19.328], [5.697, 10.056, 15.535], [9.876, 3.477, 16.474], [5.832, 3.771, 13.88], [6.981, 0.165, 13.642], [3.263, 5.512, 16.678], [4.273, 0.902, 16.444], [5.757, 7.788, 11.344], [4.299, 4.906, 15.164], [4.648, 1.038, 20.328], [0.174, 5.626, 18.136], [4.446, 0.86, 11.509], [9.265, 0.113, 11.564], [9.276, 5.636, 16.022], [8.836, 9.977, 15.072], [7.009, 0.508, 19.88], [7.523, 4.542, 15.41]]}, "structure_after_r2SCAN": {"cell_angstrom": [10.5, 10.5, 29.0], "elements": "O Si O O Si O O O O O O O Si Si O O Si Si O O Si O O O O O O Si Si O Si Si O Si Si Si O Si O O O Si Si O O O O O Si Si O O Si Si O O O O O O Si O O O O Si O O O O Si O O O O Hf O O Hf O O O O O O O Hf O O O O O O Hf O O O O Hf O O O Hf Hf O O Hf Hf O O O O O O O O Hf O Hf O Hf Hf O Hf O Hf O Hf O Hf Hf O Hf O O Hf O Hf Hf O O Hf O Hf O O O Dy O O O O O O Dy Pa Pa Pa Dy O O O Dy O Pa O O O", "tags": "111010100010011100000100100111111011000101011111000100100001010010110010122222112211112221212122112212111122211111121222122221212111212122211211111111111111111111111111", "positions_angstrom": [[2.293, 5.181, 9.908], [9.132, 8.942, 16.155], [8.868, 2.775, 11.23], [10.174, 3.996, 5.06], [4.883, 4.887, 11.519], [6.128, 1.006, 5.538], [5.698, 1.532, 10.0], [4.032, 7.667, 8.161], [0.287, 7.834, 7.376], [8.171, 8.088, 7.726], [4.421, 3.634, 12.403], [9.475, 1.37, 5.451], [5.433, 10.312, 6.432], [3.33, 4.066, 9.349], [9.64, 8.718, 9.751], [7.805, 8.63, 12.016], [9.619, 8.668, 8.126], [2.504, 10.096, 6.694], [2.319, 4.42, 5.439], [2.261, 8.677, 5.892], [0.765, 8.012, 5.832], [6.895, 7.081, 9.748], [1.303, 0.606, 6.321], [10.314, 9.224, 5.221], [6.248, 1.766, 12.849], [5.412, 8.695, 6.115], [7.575, 3.194, 5.362], [10.494, 6.547, 12.502], [2.17, 0.61, 13.688], [2.739, 2.614, 9.952], [2.482, 6.457, 10.866], [9.215, 1.367, 10.451], [10.306, 4.154, 9.597], [4.936, 7.294, 6.857], [1.534, 2.103, 10.943], [9.989, 3.959, 11.15], [6.409, 2.52, 7.664], [6.594, 1.3, 8.726], [6.242, 6.45, 7.304], [0.324, 1.4, 10.099], [8.523, 5.543, 8.284], [9.188, 8.955, 11.281], [10.264, 0.127, 6.105], [8.158, 1.14, 9.268], [0.861, 3.325, 11.784], [4.002, 6.35, 11.477], [0.964, 1.425, 14.33], [2.044, 9.501, 13.945], [9.132, 2.937, 5.769], [0.816, 5.0, 5.692], [6.099, 10.469, 7.915], [2.245, 7.825, 10.06], [6.217, 2.586, 6.039], [9.75, 4.507, 8.158], [5.28, 9.931, 17.892], [9.269, 3.171, 7.373], [0.504, 5.069, 7.29], [4.152, 6.164, 5.981], [0.719, 6.55, 5.128], [4.348, 9.318, 10.311], [3.755, 4.588, 6.211], [2.226, 1.031, 12.022], [2.544, 9.824, 8.286], [3.454, 4.271, 7.775], [8.344, 9.446, 17.491], [7.463, 6.754, 8.297], [3.626, 1.063, 14.248], [4.788, 4.404, 9.962], [3.888, 0.28, 6.291], [4.923, 3.544, 5.713], [3.338, 8.722, 9.207], [9.679, 10.195, 7.568], [8.443, 5.248, 17.77], [3.072, 2.714, 21.766], [0.347, 2.706, 21.961], [4.477, 7.956, 22.256], [3.105, 0.957, 23.717], [8.356, 0.958, 23.718], [7.298, 3.433, 16.954], [8.505, 1.866, 13.994], [0.34, 6.203, 21.965], [8.35, 4.457, 23.732], [3.159, 6.052, 18.656], [8.12, 1.671, 16.65], [9.591, 5.386, 11.781], [5.521, 6.002, 17.512], [9.723, 4.453, 22.257], [3.1, 4.455, 23.727], [0.666, 0.951, 23.776], [4.021, 7.764, 16.073], [3.064, 6.2, 21.769], [3.485, 2.453, 17.299], [8.314, 6.2, 21.771], [3.342, 2.612, 19.361], [8.323, 2.716, 21.771], [0.347, 9.701, 21.957], [10.205, 0.529, 19.758], [1.625, 8.369, 18.978], [1.814, 2.705, 23.349], [8.353, 7.954, 23.722], [9.849, 7.515, 20.072], [5.912, 7.96, 23.786], [1.243, 6.625, 19.588], [8.769, 0.722, 18.426], [4.47, 4.225, 20.156], [6.859, 4.855, 19.952], [4.476, 4.457, 22.256], [7.065, 2.709, 23.353], [5.593, 9.705, 21.964], [5.872, 2.647, 15.654], [8.196, 7.613, 15.805], [8.49, 2.807, 18.831], [4.631, 8.025, 20.174], [6.231, 5.493, 12.164], [2.549, 10.104, 16.794], [0.662, 7.954, 23.781], [9.856, 1.662, 15.44], [5.916, 0.957, 23.779], [9.728, 7.952, 22.253], [5.909, 4.457, 23.785], [2.132, 8.514, 15.669], [4.482, 0.959, 22.252], [3.101, 7.954, 23.724], [7.06, 6.206, 23.356], [5.598, 2.71, 21.964], [6.666, 2.743, 20.029], [5.59, 6.208, 21.97], [1.29, 10.289, 18.554], [3.071, 9.704, 21.768], [5.092, 6.136, 19.486], [5.761, 9.762, 19.758], [6.845, 7.653, 19.105], [1.813, 9.701, 23.349], [10.627, 8.353, 16.355], [8.323, 9.704, 21.769], [8.311, 6.278, 19.62], [0.659, 4.452, 23.783], [9.733, 0.953, 22.251], [7.063, 9.706, 23.351], [10.526, 0.79, 17.214], [1.834, 6.424, 15.72], [1.809, 6.201, 23.353], [5.646, 9.79, 12.647], [10.329, 3.829, 18.52], [1.539, 6.287, 12.158], [10.265, 8.095, 12.13], [2.502, 0.863, 19.484], [6.165, 8.188, 16.821], [5.878, 2.84, 18.245], [9.785, 4.789, 20.162], [10.179, 6.302, 14.061], [1.61, 3.526, 19.18], [6.005, 10.174, 15.404], [10.172, 3.594, 16.386], [6.245, 3.825, 13.757], [7.305, 0.173, 13.523], [3.611, 5.596, 16.454], [4.581, 1.006, 16.273], [5.849, 7.85, 11.362], [4.72, 5.08, 14.948], [4.911, 1.173, 20.173], [0.418, 5.762, 17.98], [4.588, 0.994, 11.636], [9.14, 0.116, 11.537], [9.606, 5.786, 15.957], [9.104, 10.078, 15.004], [7.272, 0.646, 19.754], [7.879, 4.644, 15.31]]}, "notes_on_the_results": {"known_limit": "Where our DFT code holds a lanthanide's 4f shell in the core, it uses pslibrary's PAW files with an added f projector. That projector was set by agreement with VASP, so a repeat in VASP isn't wholly independent. "}, "run_times": ["melt and quench of 2 cells with the learned potential PET-MAD, 64 runs (168 atoms): 2,068 to 5,717 s each on 4 vCPUs (AMD EPYC, Intel Xeon).", "r²SCAN relaxation in our DFT code, 128 runs (168 atoms): 324 to 1,745 s each on 16 vCPUs (AMD EPYC, Intel Xeon).", "HSE06 single point in our DFT code, 4 runs (168 atoms): 558 to 1,203 s each on 16 vCPUs (AMD EPYC, Intel Xeon)."]}